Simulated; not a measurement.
{"formula": "CsPu(AsO4)2", "space_group": "P-3", "property": "orbital make-up of the electronic states", "method": {"name": "r²SCAN+U (U = 1 eV on Pu), with Löwdin's projections of the states", "program": "dft", "known_error": "We haven't tested it with a U on an f shell, and without a U another choice of orbitals often changes a share by 10 to 60% of itself, and typically moves a centre by 0.1 eV, or by 0.3 for an early metal's d and 0.7 for a metal's p."}, "notes": ["The DFT code projects the states on free atoms' orbitals, made orthogonal by Löwdin's method, and our own script averages over energy, so counts and shares are approximate.", "A shell's centre is the mean energy of the middle 80% of its filled states, over all its element's atoms, and its marks are the means around their 10% and 90% points. Its count includes its share of the bonds, so a formally empty shell has one too.", "What a shell has below the lowest energy that is counted, as in the 2s bands of N, O and F, is left out, so its count can be short.", "Energies are from the valence-band top, and states are counted down to −12 eV, or −17 for Cs 5p and As 4s. A shell may have gaps between its marks, so its centre is a mean and needn't be a level. Weight in a distant band can pull a mark far out, and the centre too.", "The U lowers the filled states of the shell that it acts on and raises the empty ones, so these figures depend on its size.", "In reality the 5f states of Pu are much changed by spin–orbit coupling and by correlation, which are left out, so their figures are only a rough guide.", "The shares of the highest filled and the lowest empty state are means over any states that are degenerate with them. Those within 0.3 eV can differ, since a flatter band nearby can outweigh that state.", "The rest of the states lies in shells that aren't named, such as most elements' outer s, or in no orbital, as between the atoms. Most metals' empty p shells aren't projected on, so their neighbours' counts and shares take in part of that weight.", "The empty d shell of Cs isn't projected on, so the other atoms' shares take in part of that weight.", "The d shell of Pu is wide enough to take in part of the neighbours' states, so its weight in the filled states can be too high.", "These states are calculated without spin–orbit coupling, which would split Cs 5p.", "The remaining notes are on the crystal's structure and ground state.", "r²SCAN+U can choose the wrong magnetic order, or give one to a crystal that really has none."], "caution": "The crystal's structure or ground state is in some doubt; see the notes after the results.", "values": {"filled_shells": {"Cs 5p": {"electrons_per_atom": 6.0, "centre_eV": -5.4, "lower_mark_eV": -5.6, "upper_mark_eV": -4.9}, "Pu 6d": {"electrons_per_atom": 1.5, "centre_eV": -3.55, "lower_mark_eV": -6.7, "upper_mark_eV": -1.9}, "Pu 5f": {"electrons_per_atom": 4.6, "centre_eV": -1.88, "lower_mark_eV": -3.8, "upper_mark_eV": -0.6}, "As 4s": {"electrons_per_atom": 0.5, "centre_eV": -8.06, "lower_mark_eV": -8.8, "upper_mark_eV": -6.5}, "As 4p": {"electrons_per_atom": 1.2, "centre_eV": -4.38, "lower_mark_eV": -5.6, "upper_mark_eV": -1.7}, "O 2p": {"electrons_per_atom": 4.8, "centre_eV": -2.18, "lower_mark_eV": -5.4, "upper_mark_eV": -0.4}}, "shares_within_0.3_eV_of_the_valence_band_top_percent": {"O 2p": 88, "Pu 5f": 8, "As 4p": 1, "the rest": 3}, "shares_within_0.3_eV_of_the_conduction_band_bottom_percent": {"Pu 5f": 79, "O 2p": 16, "As 4p": 1, "the rest": 4}, "shares_of_the_highest_filled_state_percent": {"O 2p": 89, "Pu 5f": 8, "As 4p": 1, "the rest": 3}, "shares_of_the_lowest_empty_state_percent": {"Pu 5f": 86, "O 2p": 9, "the rest": 4}, "other_spins_edge_below_the_valence_band_top_eV": 0.16, "other_spins_edge_above_the_conduction_band_bottom_eV": 0.49, "top_and_bottom_have_opposite_spins": false}, "structure": {"cell": {"a": 5.258, "c": 9.414}, "sites": [["Cs", "1a", 0, 0, 0], ["Pu", "1b", 0, 0, 0.5], ["As", "2d", "1/3", "2/3", 0.2933], ["O", "2d", "1/3", "2/3", 0.1201], ["O", "6g", 0.0539, 0.3483, 0.3635]], "relaxed_in": "r²SCAN+U (U = 1 eV on Pu)", "starting_structure": "a calculated one from the Alexandria database"}, "ground_state": {"method": "r²SCAN+U", "program": "dft", "energy_above_hull_meV_per_atom": 31, "magnetic_order": "ferromagnetic", "kind_of_order_is_decided_in_this_method": false}, "notes_on_the_results": {"notes": ["The highest energy at which Cs 5p holds most of the states is −5.21 eV, with no empty range between that and the next filled states.", "The remaining notes are on the crystal's structure and ground state.", "The ground state's moments on plutonium are the spins alone, without the orbital moments that spin–orbit coupling brings. The real moments on plutonium, and their order, may be quite different, or they may vanish.", "The magnetic order is undecided, since the lowest states are too close to rank with confidence.", "The gap depends on the order: in r²SCAN+U and on the same k-points, another state, with opposed spins and no net moment, has a gap that is 0.05 eV wider.", "The electrons with a U may settle in several states, and this is the lowest that a search found in this cell."]}, "run_times": {"this_property": ["r²SCAN+U single point with density of states (12 atoms, 108 k-points, 864-point k-mesh for the density of states, spin-polarised): 84 s on 16 vCPUs (Intel Xeon)."]}}